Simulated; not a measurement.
{"formula": "CaIr4In2Ge4", "space_group": "I-42m", "property": "spin–orbit splittings at the band edges", "method": {"name": "r²SCAN with spin–orbit coupling", "program": "dft", "known_error": "In our tests on 11 semiconductors with no atom heavier than tellurium, r²SCAN's split-off energies were typically 5% under the measured ones (in Carrier and Wei, arXiv:cond-mat/0403409), while its gaps are usually too narrow, and its spin splittings have had only one test against measurement (Sakano et al., arXiv:1205.3005)."}, "notes": ["The bands, and so the gap, were made self-consistent with spin–orbit coupling, with no atom moved.", "The remaining notes are on the crystal's structure and ground state.", "In an intermetallic compound, boride, carbide or silicide of a transition metal, the gap in r²SCAN can be too wide as well as too narrow.", "With spin–orbit coupling a gap in r²SCAN is usually too narrow, so it needn't be nearer the real one than the gap without."], "structure": {"cell": {"a": 6.902, "c": 8.755}, "sites": [["Ca", "2a", 0, 0, 0], ["Ir", "8i", 0.1598, 0.1598, 0.3989], ["In", "4c", 0, 0.5, 0], ["Ge", "8i", 0.1807, 0.1807, 0.6959]], "relaxed_in": "r²SCAN", "starting_structure": "a guess, made by putting other elements into another crystal's structure, and relaxing or resizing it with learned potentials"}, "values": {"r²SCAN_gap_without_the_coupling_eV": 0.15, "r²SCAN_gap_with_the_coupling_eV": 0.0}, "ground_state": {"method": "r²SCAN", "program": "dft", "energy_above_hull_meV_per_atom": 0, "magnetic_order": "none"}, "notes_on_the_results": {"notes": ["With the coupling any gap is under 0.05 eV in this functional, so there are no band edges to tell of.", "HSE06 with the coupling keeps a gap, of 0.20 eV."]}, "run_times": {"this_property": ["r²SCAN+SOC single point with band energies (11 atoms, 75 k-points, with a search for the band edges over many further k-points): 46 s on 16 vCPUs (AMD EPYC)."]}}